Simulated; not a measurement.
{"formula": "AgAlS2", "space_group": "I-42d", "property": "relaxed structure and ground state", "method": {"name": "BEEF-vdW", "program": "VASP 6.6.1", "in_general": "The crystal is relaxed with density functional theory in VASP, a plane-wave PAW code, using BEEF-vdW, a nonlocal van der Waals functional that was trained on molecules, solids and surfaces, with spin. DFT starts from a learned potential's guess (PET-MAD or PET-OMat) where that lies near the starting structure, and from the starting structure too where the guess goes far. A few collinear magnetic orders are tried wherever a moment survives, and the relaxation keeps the starting symmetry unless such an order lowers it. All this is at 0 K, for perfectly ordered crystals, without zero-point energy, spin–orbit coupling or a Hubbard U. VASP gives the energies, forces and stresses, and our own optimiser moves the atoms and the cell, with the stress corrected for the finite cutoff."}, "structure": {"cell": {"a": 5.819, "c": 10.435}, "sites": [["Ag", "4a", 0, 0, 0], ["Al", "4b", 0, 0, 0.5], ["S", "8d", 0.3, 0.25, 0.125]], "relaxed_in": "BEEF-vdW", "starting_structure": "a measured one from the Crystallography Open Database", "before_relaxation": {"space_group": "I-42d", "cell": {"a": 5.695, "c": 10.26}, "sites": [["Ag", "4a", 0, 0, 0], ["Al", "4b", 0, 0, 0.5], ["S", "8d", 0.3, 0.25, 0.125]]}}, "values": {"volume_Å3_per_atom": 22.08, "density_g_per_cm3": 3.74, "formation_energy_eV_per_atom": -0.796, "band_gap_eV": 2.03, "least_direct_gap_eV": 2.08, "magnetic_order": "none"}, "measured": ["Measured at an unlisted temperature: a = 5.695 Å and c = 10.260 Å (Hahn et al., Zeitschrift für anorganische und allgemeine Chemie, 1953; COD 1509153). The relaxed volume is 6.2% larger. In the measured cell, the relaxed fractional coordinates put every atom within 0.01 Å of its measured place."], "notes_on_the_results": {"notes": ["Relaxed AgAlS₂: space group I-42d, 8 atoms in the primitive cell, 22.08 Å³ per atom, 3.74 g/cm³", "Neighbours: Ag has 4 S at 2.62 Å [AgS₄ tetrahedron, angles 104 to 120°]. Al has 4 S at 2.27 Å [AlS₄ tetrahedron]. S has 2 Al at 2.27 Å (118° apart) and 2 Ag at 2.62 Å. The shortest Ag–Ag distance is 3.91 Å, Ag–Al 3.91 Å and Al–Al 3.91 Å.", "Formation energy: −0.796 eV per atom, from fcc Ag (space group Fm-3m), fcc Al (space group Fm-3m) and orthorhombic S₈ (space group Fddd).", "Magnetism: no moments survive from a start with parallel spins.", "Band gap (BEEF-vdW): 2.03 eV, indirect, from a point near k = (0.58, 0, 0) to Γ. The least direct gap is 2.08 eV, at Γ. Here k is in the reciprocal axes of the conventional cell."]}, "run_times": {"this_calculation": ["VASP, BEEF-vdW single point, 2 runs (8 atoms): 41 s (5×5×5 k-mesh) and 44 s (32 k-points, spin-polarised, light settings) on 16 vCPUs (AMD EPYC).", "The learned potential PET-OMat, finite-difference Hessian to precondition DFT's relaxation (8 atoms): 11 s on 4 vCPUs (AMD EPYC).", "VASP, BEEF-vdW relaxation (8 atoms, 32 k-points, 3 steps): 86 s on 16 vCPUs (AMD EPYC).", "VASP, BEEF-vdW single point with band energies (8 atoms, 75 k-points, bands at 70 k-points): 98 s on 16 vCPUs (AMD EPYC).", "Together these used 72 vCPU-minutes."]}}